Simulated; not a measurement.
{"formula": "Cs2InAlSe4", "space_group": "C2", "property": "spin–orbit splittings at the band edges", "method": {"name": "r²SCAN with spin–orbit coupling", "program": "dft", "known_error": "In our tests on 11 semiconductors with no atom heavier than tellurium, r²SCAN's split-off energies were typically 5% under the measured ones (in Carrier and Wei, arXiv:cond-mat/0403409), while its gaps are usually too narrow, and its spin splittings have had only one test against measurement (Sakano et al., arXiv:1205.3005)."}, "notes": ["The bands, and so the gap, were made self-consistent with spin–orbit coupling, with no atom moved.", "Coordinates of k are in the reciprocal axes of the conventional cell.", "The remaining notes are on the crystal's structure and ground state.", "The gap in r²SCAN+rVV10 is typically 20 to 30% too narrow, by our tests."], "structure": {"cell": {"a": 7.772, "b": 12.456, "c": 6.334, "beta": 114.28}, "sites": [["Cs", "2a", 0, 0, 0], ["Cs", "2b", 0, 0.2814, 0.5], ["In", "2a", 0, 0.636, 0], ["Al", "2b", 0, 0.646, 0.5], ["Se", "4c", 0.1909, 0.7517, 0.8328], ["Se", "4c", 0.1949, 0.5338, 0.3769]], "relaxed_in": "r²SCAN+rVV10", "starting_structure": "a calculated one from the Open Quantum Materials Database"}, "values": {"r²SCAN_gap_without_the_coupling_eV": 2.83, "r²SCAN_gap_with_the_coupling_eV": 2.82, "valence_top_at": "near k = (0, 0.33, 0)", "conduction_bottom_at": "Γ", "valence_spin_splitting_meV": 6, "conduction_spin_splitting_meV": 0, "conduction_spin_splitting_coefficient_α_eV_Å": "under 0.05"}, "ground_state": {"method": "r²SCAN+rVV10", "program": "dft", "energy_above_hull_meV_per_atom": 36, "magnetic_order": "none"}, "notes_on_the_results": {"notes": ["Without the coupling, neither edge is a threefold level that lies clear of the other bands, so no split-off energy is given.", "Spins at the valence edge: the band's two branches lie 5.5 meV apart. The edge lies 0.168 Å⁻¹ from Γ, where time reversal makes them meet, and 28 meV higher than the band there. That is more than the splitting, so the edge has been moved by something else, and no linear coefficient describes it. Close to Γ the band's branches part by 2αk, with α of 0.09 eV Å roughly along [1 0 0], under 0.05 along [0 1 0], and next to nothing at right angles to both, which doesn't count as the edge's.", "Spins at the conduction edge: the band's two branches lie within 1 meV of each other. Near Γ they have no splitting that is linear in k, or one with a coefficient under 0.05 eV Å. The fit gives about 0.036, which is too small to be resolved here."]}, "run_times": {"this_property": ["r²SCAN single point, 2 runs (8 atoms): 11 s (36 k-points) and 27 s (150 k-points) on 4 vCPUs (Intel Xeon).", "r²SCAN single point with band energies (8 atoms, 36 k-points, bands at 98 k-points): 12 s on 16 vCPUs (Intel Xeon).", "r²SCAN single point with band energies (8 atoms, 36 k-points, bands at 20 k-points): 16 s on 4 vCPUs (Intel Xeon).", "r²SCAN+SOC single point with band energies (8 atoms, 36 k-points, with a search for the band edges over many further k-points): 38 s on 16 vCPUs (Intel Xeon).", "Together these used 17 vCPU-minutes."]}}